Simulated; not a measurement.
{"what": "the O 1s XPS line, atom by atom", "series": ["the O 1s line in this stack, by the atom's bonds and depth, with typical atoms of the commonest and the most unlike bondings", "the O 1s line of O in each bonding at an interface, from that of the amorphous Al₂O₃ there, by the stack"], "stack": "Al₂O₃ on Ga-terminated GaSb(001)", "model": "The clean cell has 256 atoms and is 12.3 × 12.3 Å in the plane. It repeats 16 Å of GaSb and 12 Å of amorphous Al₂O₃, with no vacuum. The cell is a periodic stack of 16 Å of GaSb(001), at its own r²SCAN lattice in the plane, and 12 Å of amorphous Al₂O₃, of about 3.1 g/cm³. The channel's two faces have 34 Ga–O and 3 Ga–H bonds. Three of the crystal's own bonds beside them have opened. The film has just enough oxygen to close every shell. The learned potentials NEP89 and PET-MAD melted the film and cooled it over about 110 ps, with restraints that kept the faces' chosen bonds, the layers and a small dipole, and kept it from crystallising. It was chosen from several such quenches for a clean gap and a weak field in the channel, in r²SCAN. r²SCAN made and undid 12 defects in it, to let it settle, and relaxed its atoms and its period. A real interface has many local structures, and this is only one model.", "method": "XPS binding energies by ΔSCF in VASP 6.6.1, with plane waves to 420 eV and PAW potentials, in the screened hybrid HSE06, the meta-GGA r²SCAN and the GGA PBEsol, each self-consistent. A binding energy is the total energy with one core electron taken from one atom, less the ground state's, with the atoms held. The valence electrons relax about the hole. The hole is spherical and has no spin, and the other core electrons are frozen, so there are no multiplets, spin–orbit splittings, satellites or widths. The structures were relaxed beforehand in our DFT code's HSE06. The runs have the one k-point (¼, ¼, ¼). The electron leaves the cell, and the hole's periodic images are removed by this study's own solution of Komsa and Pasquarello's model, with the layers' calculated optical permittivities. That leaves a lone hole at its nearest interface, with the thick layer on each side going on for ever, and with any layer of under 8.5 Å between them as it is. No layer has free carriers. The PAW files are Al_GW, Ga_d, H, O and Sb_d_GW. VASP's warning from BRMIX comes once, as a charged cell's run starts from neutral atoms' densities, and is harmless there. Where mixing didn't settle, a run went on by direct minimisation, and any error from FEXCP is that first try's.", "known_errors": "Against measurements, this study's HSE06 values (r²SCAN's at metals) were off on average by 0.32 eV (28.4%) in 55 shifts of atoms at interfaces or defects (with the right sign in 50 of the 51 of 0.3 eV or more), 0.33 eV (12.1%) in 16 shifts between layers (with the right sign in 16 of the 16 of 0.3 eV or more) and 0.42 eV (42% of a typical shift of 1 eV) in 38 lines counted from another element's or from a metal's Fermi level. Our marks are 25% with nine right signs in ten for each of the first two groups, and 0.5 eV for the third. By those, the first misses. Without GeO₂'s values, whose miss led us to change Ge's PAW file, the first group was 0.29 eV (26.6%) off, and the first misses. 49 more measured values have no calculated one. A measured peak's assignment to a bonding is itself often inferred, and some were measured on another shell, as Ga's and Ge's 3d. Of the shifts in the first two groups, O's 12 were 0.50 eV (32.1%) off. As a test of the frozen core, HSE06's shifts between gas molecules were set against all-electron ΔSCF in PySCF: O 1s was, on average over 15 shifts, 0.02 eV (1%) off. In r²SCAN, a cell of twice the area moved six shifts in three clean stacks by up to 0.04 eV (4% of a shift of 1 eV), and a 4 × 4 mesh of k-points by up to 0.01. A shift between two layers includes this model's interface dipole. Its error can only be judged from the band offsets, which have the functional's own error too. In our DFT code's HSE06 its barrier for holes from GaSb into amorphous Al₂O₃, as a mean over its interfaces, is 0.21 eV (7%) over the median of 2 laboratories' measurements.", "notes": ["No value is given where a run didn't converge or gave no result. That is so in PBEsol for O233, O126, O251, O208, O190, O150, O168, O184, O127, O103 and O101."], "conventions": "A shift is positive where the binding energy is higher, and counts from a layer's mean line in the clean stack: O 1s from that of the amorphous Al₂O₃. A mean line is that of the layer's regular inner atoms, with their mean initial state and the mean screening of up to three of them. A shift's initial-state part is that of the core's Kohn–Sham level in the ground state, and its final-state part is the rest, which comes from how the hole is screened. Each binding energy is calculated as a difference from the same line in a gas, and put on an absolute scale by the measured O 1s at 539.9 eV in H₂O (as given in Huang, J. Chem. Theory Comput., 20, 7990, 2024). A shift uses no measured value. The valence edge of GaSb is its bulk's, at the layer's middle in the clean stack, in each functional's own bands, and a crystal's includes spin–orbit coupling. Its distance from this cell's last filled level is our DFT code's, with r²SCAN's for PBEsol. A measurement from the Fermi level is higher by that level's height over the edge. An IAO charge is an atom's charge in our DFT code's intrinsic atomic orbitals, in HSE06, without the hole. Atoms keep their numbers in the clean stack. A depth counts from the plane that divides two layers, which an interface's own atoms can lie on either side of. Interface 1 is the upper cation-terminated (001) face of GaSb under Al₂O₃. Interface 2 is the lower cation-terminated (001) face of GaSb under Al₂O₃.", "mean_lines": [{"line": "O 1s", "layer": "amorphous Al₂O₃", "inner_atoms": 49, "of_which_a_hole_counts_in_the_mean": 3, "shift_eV": "the zero", "O 1s binding energy from the valence edge of GaSb, eV": {"HSE06": 531.88, "r²SCAN": 532.11}, "part of the line that is screening by the other layers, in the continuum model, eV": -0.18}], "atoms_with_a_hole": [{"atom": "O208", "place": "0.3 Å into the amorphous Al₂O₃ from interface 1", "bonds_angstrom": {"Al182": 1.732, "Al119": 1.802, "Ga87": 2.147}, "bond_angles_degrees": [88, 113, 129], "iao_charge": -0.88, "O 1s shift, eV": {"HSE06": -0.86, "r²SCAN": -0.88}}, {"atom": "O190", "place": "0.3 Å into the amorphous Al₂O₃ from interface 1", "bonds_angstrom": {"Al119": 1.712, "Al217": 1.736}, "bond_angles_degrees": [123], "iao_charge": -0.97, "O 1s shift, eV": {"HSE06": -1.95, "r²SCAN": -1.94}}, {"atom": "O150", "place": "1.8 Å into the amorphous Al₂O₃ from interface 1", "bonds_angstrom": {"Al247": 1.712, "Al144": 1.81, "Al173": 1.894}, "bond_angles_degrees": [95, 121, 133], "iao_charge": -0.89, "O 1s shift, eV": {"HSE06": -0.97, "r²SCAN": -0.98}}, {"atom": "O168", "place": "2.5 Å into the amorphous Al₂O₃ from interface 1", "bonds_angstrom": {"Al151": 1.689, "Al222": 1.69}, "bond_angles_degrees": [123], "iao_charge": -0.96, "O 1s shift, eV": {"HSE06": -2.0, "r²SCAN": -2.0}}, {"atom": "O233", "place": "4.6 Å into the amorphous Al₂O₃ from interface 1", "bonds_angstrom": {"Al206": 1.773, "Al205": 1.776, "Al158": 1.927}, "bond_angles_degrees": [96, 113, 149], "iao_charge": -0.9, "O 1s shift, eV": {"HSE06": 0.57, "r²SCAN": 0.56}}, {"atom": "O251", "place": "5.2 Å into the amorphous Al₂O₃ from interface 1", "bonds_angstrom": {"Al166": 1.713, "Al148": 1.759, "Al170": 1.88}, "bond_angles_degrees": [98, 105, 157], "iao_charge": -0.92, "O 1s shift, eV": {"HSE06": -0.64, "r²SCAN": -0.63}}, {"atom": "O184", "place": "6.0 Å into the amorphous Al₂O₃ from interface 2", "bonds_angstrom": {"Al185": 1.713, "Al249": 1.799, "Al162": 1.856}, "bond_angles_degrees": [100, 115, 126], "iao_charge": -0.91, "O 1s shift, eV": {"HSE06": -0.29, "r²SCAN": -0.29}}, {"atom": "O126", "place": "5.4 Å into the amorphous Al₂O₃ from interface 2", "bonds_angstrom": {"Al194": 1.742, "Al212": 1.883, "Al164": 1.995}, "bond_angles_degrees": [99, 115, 142], "iao_charge": -0.89, "O 1s shift, eV": {"HSE06": 0.04, "r²SCAN": 0.02}}, {"atom": "O127", "place": "1.8 Å into the amorphous Al₂O₃ from interface 2", "bonds_angstrom": {"Al114": 1.724, "Al178": 1.785, "Al229": 1.866}, "bond_angles_degrees": [103, 115, 141], "iao_charge": -0.91, "O 1s shift, eV": {"HSE06": -0.35, "r²SCAN": -0.37}}, {"atom": "O103", "place": "0.5 Å into the amorphous Al₂O₃ from interface 2", "bonds_angstrom": {"Al169": 1.807, "Ga2": 1.892, "Ga1": 1.949}, "bond_angles_degrees": [93, 124, 126], "iao_charge": -0.79, "O 1s shift, eV": {"HSE06": -0.79, "r²SCAN": -0.87}}, {"atom": "O101", "place": "0.4 Å into the GaSb from interface 2", "bonds_angstrom": {"Al114": 1.712, "Ga7": 1.974, "Ga8": 2.032}, "bond_angles_degrees": [89, 121, 127], "iao_charge": -0.9, "O 1s shift, eV": {"HSE06": -2.05, "r²SCAN": -2.07}}], "agreement_of_the_functionals_on_those_shifts": {"margin": 0.1, "r²SCAN against HSE06": {"on_each_atom's_sign": {"agree": 10, "disagree": 0, "too_close_to_tell": 1}, "on_each_pair's_order": {"agree": 49, "disagree": 0, "too_close_to_tell": 6}, "mean_difference": -0.0145, "mean_absolute_difference_as_percent_of_the_mean_size": 1.9, "mean_absolute_difference_in_changes_between_atoms_as_percent_of_their_mean_size": 2.5}}, "median minutes for one hole on 32 CPUs, with each functional starting from the last one's orbitals": {"r²SCAN": 31.7, "HSE06": 94.5}, "run_times": ["single points of the ground state in VASP, in PBEsol, then r²SCAN, then HSE06 (256 atoms): 18,922 s on 32 vCPUs (AMD EPYC).", "single points with a core hole in VASP, in PBEsol, then r²SCAN, then HSE06, 11 runs (256 atoms): 9,901 to 19,558 s each on 32 vCPUs (AMD EPYC, Intel Xeon)."]}